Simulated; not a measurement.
{"formula": "ZnAl2S4", "space_group": "Fd-3m", "property": "phonon spectrum", "method": {"name": "harmonic phonons by finite displacements in r²SCAN", "program": "The DFT code for the forces and phonopy 4.13 for the interpolation, with our own scripts for the force constants and sums", "known_error": "In our tests of r²SCAN on insulators without moments, the highest optical frequency at Γ, without any longitudinal shift, was typically 1.3% from the measured one (91 crystals) and the entropy at 298 K 1.2% (62), with nine in ten within about 6 and 4%, but one soft polar mode was 30% too low."}, "notes": ["The force constants are from frozen waves at 6 distinct wavevectors, on a superlattice that is at least 20 Å across.", "The LO–TO splitting is from Born charges and ε∞ found by perturbation theory with r²SCAN.", "The optical frequencies at Γ are without the shift of the longitudinal modes.", "The sums over the modes are given whether or not the crystal survives to each temperature, and leave out anharmonicity and thermal expansion.", "An instability between the calculated wavevectors could be missed, as could a weak one to a uniform strain.", "The Debye temperature is that of a Debye spectrum with the same mean frequency, and can lie far from the usual one, which rests on the sound waves.", "The dispersion's lines are in the reciprocal axes of the conventional cell, and run from Γ up to the wave that doubles the primitive cell. A point with * is interpolated, which is least sure for the lowest branches, and can make a real mode imaginary. At ζ = 0 the longitudinal modes have their shift for that direction.", "The remaining notes are on the crystal's structure and ground state.", "The gap in r²SCAN is typically 20 to 30% too narrow, by our tests."], "structure": {"origin_choice": 2, "cell": {"a": 10.017}, "sites": [["Zn", "8a", 0.125, 0.125, 0.125], ["Al", "16d", 0.5, 0.5, 0.5], ["S", "32e", 0.2593, 0.2593, 0.2593]], "relaxed_in": "r²SCAN", "starting_structure": "a measured one from the Crystallography Open Database"}, "values": {"has_imaginary_modes": false, "highest_frequency_cm-1": 478, "optical_frequencies_at_gamma_cm-1": [126, 126, 126, 132, 132, 132, 145, 145, 145, 204, 204, 207, 207, 207, 223, 223, 280, 280, 280, 296, 296, 296, 307, 307, 307, 338, 338, 338, 338, 338, 349, 349, 349, 380, 410, 430, 430, 430, 442], "highest_longitudinal_frequency_at_gamma_cm-1": 478, "frequencies_at_zone_boundary_cm-1": {"L": [81, 81, 97, 97, 128, 132, 132, 137, 143, 187, 187, 202, 202, 210, 220, 233, 233, 235, 258, 258, 283, 283, 286, 286, 291, 305, 317, 317, 326, 328, 328, 330, 330, 347, 347, 385, 385, 386, 406, 409, 425, 478], "X": [103, 103, 114, 114, 132, 132, 135, 135, 179, 179, 197, 197, 207, 207, 218, 218, 224, 224, 270, 270, 279, 279, 281, 281, 298, 298, 321, 321, 322, 322, 323, 323, 364, 364, 382, 382, 387, 387, 403, 403, 409, 409]}, "dispersion_cm-1": {"(ζ, 0, 0)": {"ζ = 0": [0, 0, 0, 126, 126, 129, 132, 132, 132, 145, 145, 145, 204, 204, 207, 207, 207, 223, 223, 280, 280, 280, 296, 296, 301, 307, 307, 307, 338, 338, 338, 338, 349, 349, 349, 380, 397, 410, 430, 430, 442, 478], "ζ = 1/2": [70, 70, 101, 121, 121, 128, 133, 133, 141, 158, 166, 166, 194, 216, 216, 225, 228, 228, 248, 273, 273, 291, 292, 294, 294, 309, 309, 310, 329, 332, 333, 333, 333, 353, 353, 393, 397, 410, 412, 412, 427, 448], "ζ = 1": [103, 103, 114, 114, 132, 132, 135, 135, 179, 179, 197, 197, 207, 207, 218, 218, 224, 224, 270, 270, 279, 279, 281, 281, 298, 298, 321, 321, 322, 322, 323, 323, 364, 364, 382, 382, 387, 387, 403, 403, 409, 409]}, "(ζ, ζ, 0)": {"ζ = 0": [0, 0, 0, 126, 126, 129, 132, 132, 132, 145, 145, 145, 204, 204, 207, 207, 207, 223, 223, 280, 280, 280, 296, 296, 301, 307, 307, 307, 338, 338, 338, 338, 349, 349, 349, 380, 397, 410, 430, 430, 442, 478], "ζ = 1/2": [71, 97, 108, 117, 126, 128, 130, 147, 152, 161, 165, 195, 203, 215, 224, 236, 236, 240, 256, 258, 264, 280, 285, 298, 301, 301, 313, 316, 318, 327, 329, 329, 342, 352, 353, 381, 389, 403, 403, 409, 422, 458], "ζ = 1": [103, 103, 114, 114, 132, 132, 135, 135, 179, 179, 197, 197, 207, 207, 218, 218, 224, 224, 270, 270, 279, 279, 281, 281, 298, 298, 321, 321, 322, 322, 323, 323, 364, 364, 382, 382, 387, 387, 403, 403, 409, 409]}, "(ζ, ζ, ζ)": {"ζ = 0": [0, 0, 0, 126, 126, 129, 132, 132, 132, 145, 145, 145, 204, 204, 207, 207, 207, 223, 223, 280, 280, 280, 296, 296, 301, 307, 307, 307, 338, 338, 338, 338, 349, 349, 349, 380, 397, 410, 430, 430, 442, 478], "ζ = 1/4*": [49, 49, 103, 117, 117, 130, 130, 133, 140, 148, 166, 166, 205, 205, 220, 220, 221, 237, 237, 271, 282, 282, 295, 295, 300, 305, 310, 310, 327, 333, 333, 334, 334, 349, 349, 387, 404, 408, 408, 410, 430, 477], "ζ = 1/2": [81, 81, 97, 97, 128, 132, 132, 137, 143, 187, 187, 202, 202, 210, 220, 233, 233, 235, 258, 258, 283, 283, 286, 286, 291, 305, 317, 317, 326, 328, 328, 330, 330, 347, 347, 385, 385, 386, 406, 409, 425, 478]}}, "density_of_states": {"bin_width_cm-1": 25, "percent_of_modes": [0, 0, 1, 3, 6, 10, 4, 4, 7, 8, 6, 9, 10, 10, 4, 6, 8, 1, 1, 0]}, "mean_frequency_cm-1": 263, "mean_frequency_by_element_cm-1": {"Zn": 151, "Al": 286, "S": 279}, "debye_temperature_of_the_mean_frequency_K": 504, "widest_gap_cm-1": 0, "zero_point_energy_meV_per_atom": 48.8, "vibrational_free_energy_meV_per_atom": {"50 K": 49, "100 K": 47, "200 K": 37, "298 K": 17, "600 K": -83, "1000 K": -274}, "vibrational_entropy_J_per_K_mol_atoms": {"50 K": 1.1, "100 K": 5.2, "200 K": 15.1, "298 K": 23.1, "600 K": 39.2, "1000 K": 51.7}, "isochoric_heat_capacity_J_per_K_mol_atoms": {"50 K": 2.9, "100 K": 9.8, "200 K": 18.4, "298 K": 21.6, "600 K": 24.0, "1000 K": 24.6}, "isochoric_specific_heat_at_298_K_J_per_g_K": 0.61, "mean_on_site_force_constant_N_per_m": {"Zn": 108, "Al": 147, "S": 161}, "rms_displacement_along_one_axis_at_298_K_Å": {"Zn": 0.089, "Al": 0.083, "S": 0.076}, "rms_displacement_along_one_axis_at_0_K_Å": {"Zn": 0.045, "Al": 0.051, "S": 0.047}}, "ground_state": {"method": "r²SCAN", "program": "dft", "energy_above_hull_meV_per_atom": 0, "magnetic_order": "none"}, "notes_on_the_results": {"notes": ["The zone's boundary is listed only where a wave doubles the cell. The softest mode there has 46% of its kinetic energy on S, 29% on Zn and 24% on Al, and moves the atoms mostly across the wavevector. Al moves furthest.", "The spectrum has no gap wider than 6 cm⁻¹."]}, "run_times": {"this_property": ["r²SCAN single point, 5 runs (14 atoms, 4×4×4 k-mesh): 8 to 23 s each on 4 vCPUs (AMD EPYC), summing to 94 s.", "r²SCAN single point, 24 runs: from 11 s (28 atoms, 32 k-points) to 33 s (56 atoms, 16 k-points) on 16 vCPUs (AMD EPYC), summing to 8.1 min.", "r²SCAN DFPT permittivity and Born charges with their ground state (14 atoms, 4×4×4 k-mesh, further k-points of its own for the field's response): 13 s on 16 vCPUs (AMD EPYC).", "phonopy, phonon spectrum and thermal properties from given force constants (14 atoms): 4 s on 4 vCPUs (AMD EPYC).", "phonopy, phonon density of states from given force constants (14 atoms): 3 s on 4 vCPUs (AMD EPYC).", "phonopy, phonon dispersion from given force constants (14 atoms): 3 s on 4 vCPUs (AMD EPYC).", "Together these used 2.3 vCPU-hours."]}}